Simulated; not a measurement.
{"formula": "RaPbTeO6", "space_group": "P312", "property": "electric field gradients and quadrupole couplings", "method": {"name": "r²SCAN", "program": "dft", "known_error": "In our tests on 74 crystals, 83 quadrupole couplings of various elements lay typically 10% from the measured ones, and within 25% four times in five, though small ones can be far off."}, "notes": ["The gradients are for atoms at rest. Vzz is the tensor's principal value of largest size. A coupling is the size of eQVzz/h, for the isotope's tabulated quadrupole moment Q (Stone, IAEA, INDC(NDS)-0833, 2021).", "Spin–orbit coupling is left out, which can move the gradients at and beside Pb and Te. In our tests it moved some heavy elements' by next to nothing, and Bi's in Bi₂Se₃ by over half.", "We haven't compared a gradient at Ra and Pb with measurement, so the known error doesn't cover it.", "The remaining notes are on the crystal's structure and ground state.", "Nearly all the compounds of Ra from which the hull is built are copies of like elements' compounds, so a missing competing phase is likelier than usual.", "The gap in r²SCAN is typically 20 to 30% too narrow, by our tests."], "caution": "Some of these results are doubtful; see the notes after them.", "values": {"sites": {"Ra": {"Vzz_1e21_V_per_m2": -23.7, "asymmetry": 0.0}, "Pb": {"Vzz_1e21_V_per_m2": 14.2, "asymmetry": 0.0}, "Te": {"Vzz_1e21_V_per_m2": 1.47, "asymmetry": 0.0}, "O": {"Vzz_1e21_V_per_m2": 10.4, "asymmetry": 0.84, "Vzz_axis": "at 20° to its shortest bond (to Te)", "isotope": "17O", "quadrupole_coupling_size_MHz": 6.41, "highest_NQR_line_MHz": 1.74}}}, "structure": {"cell": {"a": 5.515, "c": 5.913}, "sites": [["Ra", "1a", 0, 0, 0], ["Pb", "1d", "1/3", "2/3", 0.5], ["Te", "1f", "2/3", "1/3", 0.5], ["O", "6l", 0.3988, 0.0317, 0.6919]], "relaxed_in": "r²SCAN", "starting_structure": "a guess, made by putting other elements into another crystal's structure, with its cell estimated from like compounds, by learned potentials and a fit to DFT's volumes"}, "ground_state": {"method": "r²SCAN", "program": "dft", "energy_above_hull_meV_per_atom": 0, "magnetic_order": "none"}, "notes_on_the_results": {"notes": ["By Löwdin's projections, O's p orbital along the axis of Vzz holds 1.49 electrons, and the two across it 1.76 each on average. These counts move charge from anions to cations, so they compare only between sites with like neighbours, and to about 0.03 electron. In our tests such counts followed large changes of a gradient, but not always those of about 10%.", "Where the asymmetry is near 1, Vzz's sign and axis say little."]}, "run_times": {"this_property": ["r²SCAN single point with electric field gradients (9 atoms, 7×7×7 k-mesh): 15 s on 4 vCPUs (Intel Xeon).", "r²SCAN single point (9 atoms, 7×7×7 k-mesh): 28 s on 4 vCPUs (Intel Xeon).", "Together these used 2.9 vCPU-minutes."]}}